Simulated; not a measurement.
{"formula": "NaCa2IO6", "space_group": "P2_1/c", "property": "point defect", "of": {"defect": "interstitial O"}, "method": {"name": "HSE06 supercell at one k-point, with the atoms held where r²SCAN left them after a search in PBEsol, and corrected for its size", "program": "VASP 6.6.1, with our DFT code for the band gap and the permittivities, and pydefect 0.10.1 for the correction", "known_error": "This sort of defect wasn't checked systematically, but donors' levels deeper than 0.1 eV were 0.3 eV from measured ones on average, and anion vacancies' 0.5 eV; it binds localised holes less deeply than our study in r²SCAN, by up to 2 eV in the widest gaps."}, "notes": ["Charges from +2 to −2 were calculated, in a supercell of 80 atoms whose images lie 11.0 Å apart. There, at one mean-value k-point, away from Γ, VASP relaxed 16 defect structures with PBEsol, and then, with r²SCAN, the best at each charge that the defect held. A relaxation stops, often at its first step in the second functional, once it is predicted to gain under 4 meV more in the first or 8 meV in the second, and that gain is counted. One that runs out of steps may have up to 50 meV left. The size correction (after Kumagai and Oba) uses a static permittivity of 8.8 to 12.4 by axis.", "VASP then ran HSE06 on six of the defect's structures and on the perfect cell, with the atoms held. Those are the states that were stable in r²SCAN or might become so, and the hybrid hasn't tested any other charge. The valence-band top is the perfect cell's highest level, moved by r²SCAN's step from its k-point to the true top, and the gap of 4.9 eV is HSE06's by our DFT code. These values leave out spin–orbit coupling, which hardly changes the ground state's gap.", "Each charge's spin was chosen at a k-point that splits degenerate levels, and in PBEsol unless another came close there, so a higher one may be the true one. Only its likeliest places were calculated, so a lower one may have been missed. Only the nearest neighbours are listed, so longer bonds may be left out.", "The remaining notes are on the crystal's structure and ground state.", "The gap in r²SCAN is typically 20 to 30% too narrow, by our tests."], "caution": "Some of these results are doubtful; see the notes after them.", "values": {"host_band_gap_eV": 4.89, "stable_charges": [2, 1, 0, -2], "transition_levels": [{"charges": "+2/+1", "above_valence_band_eV": 0.65, "below_conduction_band_eV": 4.24}, {"charges": "+1/0", "above_valence_band_eV": 1.2, "below_conduction_band_eV": 3.69}, {"charges": "0/-2", "above_valence_band_eV": 4.12, "below_conduction_band_eV": 0.77}]}, "structure": {"cell": {"a": 5.517, "b": 5.797, "c": 9.566, "beta": 124.07}, "sites": [["Na", "2a", 0, 0, 0], ["Ca", "4e", 0.2246, 0.0593, 0.7436], ["I", "2d", 0.5, 0, 0.5], ["O", "4e", 0.1769, 0.1749, 0.4543], ["O", "4e", 0.2636, 0.7333, 0.4276], ["O", "4e", 0.3933, 0.0565, 0.2789]], "relaxed_in": "r²SCAN", "starting_structure": "a calculated one from the Materials Project"}, "ground_state": {"method": "r²SCAN", "program": "our DFT code", "energy_above_hull_meV_per_atom": 0, "magnetic_order": "none"}, "notes_on_the_results": {"notes": ["As the Fermi level rises through the gap, the defect's charge goes from +2 to +1, then 0, then −2. (+2/+1) lies 0.65 eV above the valence-band top and 4.24 eV below the conduction-band bottom. (+1/0) lies 1.20 eV above the valence-band top and 3.69 eV below the conduction-band bottom. (0/−2) lies 4.12 eV above the valence-band top and 0.77 eV below the conduction-band bottom. It takes more than one electron at once (negative U), and there the charge −1 lies 0.36 eV higher.", "Counting from the valence-band top, the study from r²SCAN's energies, in the same gap, has (+2/+1) at 0.44 eV; (+1/0) at 1.40 eV; (0/−1) at 3.86 eV; (−1/−2) at 4.04 eV. That study's energy at a charge of −1 isn't plain r²SCAN's, whose self-interaction tends to spread a carrier. The trapped hole's energy is taken from its orbital, as calculated in the same structure without that carrier.", "At a charge of −2, it has 1 I at 1.97 Å, 2 Ca at 2.19 to 2.23 Å, 1 Na at 2.25 Å and 2 O at 2.33 Å, and 2 O atoms have moved 0.8 to 1.0 Å away from it. At a charge of 0, it has 1 O at 1.44 Å. At a charge of +1, with one unpaired electron and 83% of the atoms' spin on two O, it has 1 O at 1.38 Å. At a charge of +2, it has 2 O at 1.42 to 1.50 Å.", "At a charge of +1, HSE06 leaves a force of 2.6 eV/Å, net of any in the perfect cell, on an atom, so that state might gain up to some tenths of an eV by relaxing. With self-interaction taken out, the study in r²SCAN traps a hole 4.04 eV from the valence-band top, at a charge of −1. Methods can differ by half an eV or more on such a carrier, even on one structure.", "In the study in r²SCAN, the last hole at a charge of +2 is bound hardly more deeply, if at all, than one that traps itself in the perfect crystal, which gains 0.91 eV with its self-interaction avoided. So it may belong or pass to the host, and that charge may not be stable. In the study in r²SCAN, the last electron at a charge of −2 is bound hardly more deeply, if at all, than one that traps itself in the perfect crystal, which gains 0.91 eV with its self-interaction avoided. So it may belong or pass to the host, and that charge may not be stable. HSE06 often makes so wide a gap too narrow, by a few tenths of an eV or, in the widest, by over 2 eV, so levels may lie further from one edge or both than is given, and one just inside the true gap may be missed."]}, "run_times": {"this_property": ["Our DFT code, r²SCAN single point (20 atoms, 36 k-points): 14 s on 4 vCPUs (Intel Xeon).", "Our DFT code, HSE06 single point with band energies (20 atoms, 24 k-points, bands at 3 k-points): 67 s on 16 vCPUs (Intel Xeon).", "Our DFT code, r²SCAN single point with band energies (20 atoms, 72 k-points, bands at 4 k-points): 19 s on 4 vCPUs (Intel Xeon).", "Our DFT code, r²SCAN DFPT Γ-point phonons, permittivity and Born charges with their ground state (20 atoms, 36 k-points, further k-points of its own for the field's response): 41 s on 16 vCPUs (AMD EPYC).", "pydefect, finite-size charge corrections, 29 runs: 2 to 5 s each on 4 vCPUs (AMD EPYC), summing to 84 s.", "Its runs, timed or not, include those on the perfect crystal, and the semilocal search for the defect's structures."]}}